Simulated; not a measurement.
{"formula": "RbSnI2Br", "space_group": "P2_1/m", "property": "refractive index and optical absorption", "method": {"name": "r²SCAN+rVV10 by independent particles, moved to HSE06's gap, without excitons, local fields, phonons or spin–orbit coupling", "program": "dft", "known_error": "In our tests on 54 crystals with direct gaps over 1.2 eV, it missed the refractive index measured below the gap by 3% on average, while Abbe numbers were about a quarter too high, and absorption near the edge was often only half the measured."}, "notes": ["If p, d or f levels of I form a band edge, spin–orbit coupling mixes them, which can brighten a weak or forbidden transition, though not one that parity forbids, and can shrink the spread between polarisations.", "The onsets share the error of HSE06's gap. In our tests on 31 oxides and halides of Zn, Cd, Ga, In, Ge, Sn or Sb, HSE06's gap was nearly always narrower than the measured one, by 0.55 eV on average.", "If this is a halide perovskite, its gap with the coupling is far too narrow: in our tests by 0.5 eV with germanium, and in static cubic cells by 1.1 to 2.1 with tin and 1.5 with lead.", "Coordinates of k are in the reciprocal axes of the conventional cell.", "The remaining notes are on the crystal's structure and ground state.", "The gap of a halide in r²SCAN+rVV10 is typically 25 to 35% too narrow, by our tests."], "caution": "Some of these results are doubtful; see the notes after them.", "values": {"refractive_index_at_long_wavelengths": 2.09, "electronic_permittivity": 4.37, "refractive_index_at_589_nm": 2.22, "refractive_index_at_589_nm_by_polarisation": {"at 23° from a": 2.13, "at 41° from c": 2.27, "along b": 2.27}, "birefringence_at_long_wavelengths": 0.113, "birefringence_at_589_nm": 0.139, "abbe_number": 10, "onset_of_direct_absorption_at_1_per_μm_eV": 3.3, "onset_above_band_gap_eV": 0.19, "onset_of_direct_absorption_at_10_per_μm_eV": 3.37, "direct_absorption_at_589_nm_per_μm": 0, "efficiency_of_an_ideal_solar_cell_0.5_μm_thick_by_direct_absorption_percent": 2.2}, "structure": {"cell": {"a": 6.182, "b": 8.569, "c": 8.426, "beta": 107.37}, "sites": [["Rb", "2e", 0.1837, 0.25, 0.3251], ["Sn", "2e", 0.4669, 0.25, 0.9456], ["I", "4f", 0.3239, 0.5057, 0.6975], ["Br", "2e", 0.8816, 0.25, 0.9119]], "relaxed_in": "r²SCAN+rVV10", "starting_structure": "a calculated one, made by putting other elements into a structure from the Materials Project or the Crystallography Open Database and relaxing it with the learned potential PET-OMat"}, "ground_state": {"method": "r²SCAN+rVV10", "program": "dft", "energy_above_hull_meV_per_atom": 47, "magnetic_order": "none"}, "notes_on_the_results": {"notes": ["Every transition is moved up by 0.39 eV, which makes the least direct gap 3.18 eV, as in HSE06. The band gap in HSE06 is 3.11 eV, and without phonons nothing is absorbed between the two.", "The transition across r²SCAN+rVV10's least direct gap, at a point near k = (0.5, 0.12, 0), is forbidden or nearly so: its Kane energy 2|p|²/m is under 0.01 eV. The first transition at that point whose mean Kane energy is 1 eV or more lies 0.17 eV higher.", "Some polarisation reaches 1 per μm at 3.27 eV, and at 3.60 eV all of them do, a spread of 0.33 eV. The first polarisation lies nearly perpendicular to the bc plane and the last along b, 90° apart.", "Up to 10 eV, the mean ε₂, smoothed by 0.1 eV, has peaks of 7.1 at 4.6 eV, 6.1 at 5.4 eV and 4.6 at 8.2 eV.", "Sunlight (AM1.5G) offers 1.3 mA/cm² above the band gap of 3.11 eV, of which a film 500 nm thick on a mirror, with no reflection at its front, absorbs 0.9 by direct transitions. With only the radiative loss of a perfect absorber with that gap, a film's efficiency would be 2.2%.", "Spin–orbit coupling, which is left out, narrows the least direct gap by 0.11 eV, and may move the onsets by as much.", "The remaining notes are on the crystal's structure and ground state.", "The crystal's relaxation moved far from the starting structure."]}, "run_times": {"this_property": ["HSE06 single point with band energies (10 atoms, 24 k-points, bands at 8 k-points): 25 s on 16 vCPUs (Intel Xeon).", "r²SCAN+rVV10 single point with independent-particle optics (10 atoms, 40 k-points, 135 bands, k·p interpolation between the k-points): 2.4 min on 4 vCPUs (Intel Xeon).", "r²SCAN+rVV10 single point with independent-particle optics (10 atoms, 40 k-points, 1 k-point for the optics, 28 empty bands): 65 s on 4 vCPUs (Intel Xeon).", "Together these used 21 vCPU-minutes."]}}